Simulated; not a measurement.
{"formula": "Pb2EuAtF5", "space_group": "P4/nmm", "property": "magnetic ground state among collinear orders", "method": {"name": "r²SCAN", "program": "dft", "known_error": "On compounds whose moments are Eu's in our tests, it told rightly whether a magnet has a net moment or is an antiferromagnet in 40 of 65, gave a net moment to 25 of the 51 antiferromagnets, and gave moments to all 6 that have no magnetic order."}, "notes": ["The moments are spins alone, and a site's is that within a sphere whose radius is about 0.4 of its atom's shortest bond.", "The values with spin–orbit coupling rest on a further run, with no atom moved and the spins started along c. All the others leave it out.", "The polarisation is averaged over about 0.1 eV.", "Nearly all the compounds of At from which the hull is built are copies of like elements' compounds, so a missing competing phase is likelier than usual.", "r²SCAN can make the volume of a compound of divalent Eu 5% too small. Spin–orbit coupling, left out unless a result names it, is strong in At. In our r²SCAN tests it raised four astatides' formation energies by 0.2 eV per At atom, lowered KAtF₄'s by as much, and narrowed the astatides' gaps by up to 0.9 eV.", "Going by its formulas, the lowest mixture of competing phases holds more trivalent Eu than the crystal does. r²SCAN binds that ion too weakly, and so puts the crystal too low against that mixture, by up to about 30 meV per atom.", "r²SCAN can choose the wrong magnetic order in a metal."], "caution": "Some of these results are doubtful; see the notes after them.", "values": {"magnetic_order": "ferromagnetic", "kind_of_order_is_decided_in_this_method": false, "net_moment_μB_per_formula_unit": 6.99, "magnetisation_T": 0.46, "site_moments_μB": {"Eu": 6.82}, "spin_polarisation_at_fermi_level_percent": 99, "with_spin_orbit": {"sizes_of_spin_moments_μB": {"Eu": 6.75}, "net_spin_moment_μB_per_formula_unit": 6.9}, "without_it_on_the_same_k_points": {"sizes_of_spin_moments_μB": {"Eu": 6.82}, "net_spin_moment_μB_per_formula_unit": 6.99}, "list_of_orders": [{"order": "spins opposed in none of the Eu–Eu pairs at 4.26 Å, none at 6.02 Å and all at 9.83 Å", "energy_meV_per_magnetic_atom": -0.1}, {"order": "parallel spins", "energy_meV_per_magnetic_atom": 0}, {"order": "spins opposed in half of the Eu–Eu pairs at 4.26 Å, half at 6.02 Å and none at 9.83 Å", "energy_meV_per_magnetic_atom": 0.5}, {"order": "spins opposed in half of the Eu–Eu pairs at 4.26 Å, half at 6.02 Å and all at 9.83 Å", "energy_meV_per_magnetic_atom": 0.5}, {"order": "spins opposed in half of the Eu–Eu pairs at 4.26 Å, all at 6.02 Å and all at 9.83 Å", "energy_meV_per_magnetic_atom": 0.5}]}, "structure": {"origin_choice": 2, "cell": {"a": 6.021, "c": 9.828}, "sites": [["Pb", "2c", 0.25, 0.25, 0.2542], ["Pb", "2c", 0.25, 0.25, 0.7123], ["Eu", "2a", 0.75, 0.25, 0], ["At", "2b", 0.75, 0.25, 0.5], ["F", "2c", 0.25, 0.25, 0.0242], ["F", "8j", 0.0116, 0.0116, 0.8388]], "relaxed_in": "r²SCAN", "starting_structure": "a guess, made by putting other elements into another crystal's structure, with its cell estimated from like compounds, by learned potentials and a fit to DFT's volumes"}, "ground_state": {"method": "r²SCAN", "program": "dft", "energy_above_hull_meV_per_atom": 83}, "notes_on_the_results": {"notes": ["By their coarse meshes of k-points, the list's energies can be several meV off.", "One spin's valence bands overlap the other's conduction bands, or nearly do, so the crystal isn't a half-metal. For that and for its polarisation, the Fermi level is found with no smearing, since smearing would put it beyond both of those edges.", "The magnetic order is undecided, since the lowest states are too close to rank with confidence. One of them has opposed spins and no net moment, and the values are for another. The pairs that F bridges at over 140° are Eu–F–Eu at 6.02 Å (171°).", "This is the lowest state found from 12 collinear starts. The list's distances and energies, per Eu, are from rougher runs with fewer k-points, on the structure relaxed from parallel spins. With the full k-points, and relaxed only where that promised a gain, the best other state lies 0.1 meV per Eu higher. The list leaves out further states, from +0.6 up.", "It isn't a half-metal: the minority spin has a gap of 2.83 eV, but the Fermi level lies 0.15 eV above it. r²SCAN puts europium's filled 4f states too high, which often closes a gap, and then makes its magnetic order and spin polarisation unreliable. In that functional the crystal's electrons nearly fill whole bands, so the real one may well be a semiconductor."]}}